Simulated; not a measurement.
{"formula": "SrHgZn2F8", "space_group": "I-4", "property": "Bader charges", "method": {"name": "r²SCAN, with Bader's analysis of the density", "program": "our DFT code", "known_error": "In our tests on over 100 crystals, our DFT code's and VASP's mean charges of an element differed by 0.01 e in the median, and by about 0.3 e at most, in perchlorates, where our DFT code's match a calculation with all the electrons."}, "notes": ["A Bader charge is not an oxidation state: in a salt it's usually smaller, and in an alloy it also counts how the atoms share the space.", "Our own script averages the atoms' charges, and gives any maximum of the density on a bond between two like atoms of a non-metal or metalloid to those atoms.", "The values leave out spin–orbit coupling.", "The remaining notes are on the crystal's structure and ground state.", "The gap of a halide in r²SCAN is typically 25 to 35% too narrow, by our tests.", "With spin–orbit coupling a gap in r²SCAN is usually too narrow, so it needn't be nearer the real one than the gap without."], "values": {"mean_charges_e": {"Sr": 1.73, "Hg": 1.4, "Zn": 1.49, "F": -0.76}, "mean_basin_volumes_Å3": {"Sr": 15.7, "Hg": 16.9, "Zn": 9.9, "F": 14.0}}, "structure": {"cell": {"a": 5.381, "c": 11.344}, "sites": [["Sr", "2a", 0, 0, 0], ["Hg", "2c", 0, 0.5, 0.25], ["Zn", "2b", 0, 0, 0.5], ["Zn", "2d", 0, 0.5, 0.75], ["F", "8g", 0.1678, 0.2528, 0.4103], ["F", "8g", 0.1796, 0.7505, 0.8359]], "relaxed_in": "r²SCAN", "starting_structure": "a calculated one from the Alexandria database"}, "ground_state": {"method": "r²SCAN", "program": "our DFT code", "energy_above_hull_meV_per_atom": 27, "magnetic_order": "none"}, "run_times": {"this_property": ["Our DFT code, r²SCAN single point with Bader charges (12 atoms, 245 k-points): 27 s on 4 vCPUs (Intel Xeon)."]}}